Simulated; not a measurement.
{"formula": "HfCuGaAl", "space_group": "Pmmm", "property": "electric field gradients and quadrupole couplings", "method": {"name": "r²SCAN", "program": "dft", "known_error": "In our tests on 74 crystals, 83 quadrupole couplings of various elements lay typically 10% from the measured ones, and within 25% four times in five, though small ones can be far off."}, "notes": ["The gradients are for atoms at rest. Vzz is the tensor's principal value of largest size. A coupling is the size of eQVzz/h, for the isotope's tabulated quadrupole moment Q (Stone, IAEA, INDC(NDS)-0833, 2021).", "Spin–orbit coupling is left out, which can move the gradients at and beside Hf. In our tests it moved some heavy elements' by next to nothing, and Bi's in Bi₂Se₃ by over half."], "caution": "Some of these results are doubtful; see the notes after them.", "values": {"sites": {"Hf": {"Vzz_1e21_V_per_m2": 5.64, "asymmetry": 0.59, "isotope": "177Hf", "quadrupole_coupling_size_MHz": 460, "highest_NQR_line_MHz": 94.9}, "Cu": {"Vzz_1e21_V_per_m2": 2.93, "asymmetry": 0.34, "Vzz_axis": "along b", "isotope": "63Cu", "quadrupole_coupling_size_MHz": 15.6, "highest_NQR_line_MHz": 7.95}, "Ga": {"Vzz_1e21_V_per_m2": 8.86, "asymmetry": 0.09, "isotope": "69Ga", "quadrupole_coupling_size_MHz": 36.6, "highest_NQR_line_MHz": 18.3}, "Al": {"Vzz_1e21_V_per_m2": 2.84, "asymmetry": 0.39, "isotope": "27Al", "quadrupole_coupling_size_MHz": 10.1, "highest_NQR_line_MHz": 2.94}}}, "structure": {"cell": {"a": 3.921, "b": 3.95, "c": 4.053}, "sites": [["Hf", "1a", 0, 0, 0], ["Cu", "1d", 0.5, 0, 0.5], ["Ga", "1f", 0.5, 0.5, 0], ["Al", "1g", 0, 0.5, 0.5]], "relaxed_in": "r²SCAN", "starting_structure": "a calculated one from the Alexandria database"}, "ground_state": {"method": "r²SCAN", "program": "dft", "energy_above_hull_meV_per_atom": 53, "magnetic_order": "none"}, "notes_on_the_results": {"notes": ["By Löwdin's projections, Cu's d orbitals hold 9.67 electrons, and dxy + dx²−y² − (dxz + dyz)/2 − dz² is −0.02, with z along the axis of Vzz. These counts move charge from anions to cations, so they compare only between sites with like neighbours, and to about 0.03 electron. A positive imbalance makes Vzz more positive, but uneven p orbitals, which aren't counted, often outweigh it.", "At Hf, Ga and Al, a coarser mesh of k-points may change the gradient by up to a quarter, or by 0.04 × 10²¹ V/m² where it is small."]}, "run_times": {"this_property": ["r²SCAN single point with electric field gradients, 2 runs (4 atoms): 17 s (6,300 k-points) and 39 s (15,876 k-points) on 16 vCPUs (AMD EPYC).", "r²SCAN single point (4 atoms, 3,168 k-points): 42 s on 4 vCPUs (AMD EPYC).", "Together these used 18 vCPU-minutes."]}}